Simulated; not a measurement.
{"what": "Modifying a surface, as before an etch: H replaced by F, on 4H-SiC(000-1), with one H on each top C atom", "coverage": "9 exchanges in the cell, which is 9.2 per nm², or 3/4 for each (1×1) cell of the unreconstructed face", "series": "The coverage changes, through 1, 3, 6, 9 and 12 in the cell.", "method": "Plane-wave PAW DFT in our DFT code, with a smooth cutoff centred on 570 eV, a Γ-centred 3×3 mesh, a dipole correction, and Gaussian smearing of 0.02 eV, extrapolated to zero. Slabs and gases were relaxed in r²SCAN+rVV10. RPBE, rev-vdW-DF2 and HSE06 are single points on the r²SCAN+rVV10 structures and lattice, and of those only rev-vdW-DF2 has dispersion. The cell keeps the untreated lattice, so a modified layer can be strained. Energies have no zero-point, thermal or spin–orbit terms, and none is a barrier. Each slab's energy had a search for lower electronic states, spin-polarised ones included (a lighter one in HSE06). Each gas is the lowest of a few shapes, in each functional's own lowest spin, which needn't be the measured ground state.", "starting_surface": "C₄₈H₂₄Si₄₈, over 98.3 Å². The slab was cut from the bulk crystal, with 4 bilayers and an H-capped back. The lowest bilayer and its H are held. It ends on a hexagonally stacked bilayer, which is one of this polytype's two sorts of terrace.", "search": "Basin hopping with short anneals, on the learned potentials PET-MAD-XS and PET-MAD-S (1.6), which have no spin, tried 12,480 structures, with the added atoms on the surface, in its bonds and beneath it. From the lowest, 200 more were tried on another learned potential. The lowest structures with other added elements were also tried here, first on a learned potential. The surface's own atoms could move, but none was added or lost beyond the exchange, which fixes only the net composition. A structure didn't count if a molecule had come off (but for a hydride that hydrogen bonds hold), if two like added atoms had bonded, if one lay among the held atoms, or if it stood over 6 Å above the starting top. DFT calculated 7 of them and relaxed 5, with PET-MAD-S choosing the optimiser's steps. The lowest in this cell needn't be the real surface's form, nor one that it can reach.", "known_errors": "This kind's check against measurements passed for structures, and missed for energies and levels. In r²SCAN+rVV10, 25 bond lengths of adatoms on metals, Si and Ge were off by a mean 1.3% (0.03 Å), and the commonest site was right in all 30 layers, though for I on Ni(100) the lowest structure was a rebuilt one, and not the measured overlayer. It overbound H, O, Cl and I on metals by a mean 12% of the bond to the free atom (0.41 eV in 14 cases, against a mark of 8%), and by 28% in the four with a halogen. On those 14, rev-vdW-DF2 erred by 12% and RPBE by 5%. They take the lowest calculated coverage, which can be below the measured one. In r²SCAN+rVV10, eight changes of a work function, ionisation energy or electron affinity were off by a mean 38% (0.51 eV, against a mark of 25%), and 11 of 12 measured signs were right. The largest error was 87% (2.6 eV), for O on diamond, where the search found a rebuilt layer that the real surface needn't have. No binding energy was checked on a semiconductor. Against nine measured enthalpies of reactions among main-group gases, the bare electronic energies were off by a mean 2% (0.16 eV) in r²SCAN+rVV10, 8% in RPBE, 5% in rev-vdW-DF2 and 2% in HSE06. Against four of tungsten's fluorides, which also lack spin–orbit coupling, r²SCAN+rVV10 overbound by a mean 7% (0.9 eV). Removal energies haven't been checked against measurements, and aren't etch rates. They can jump by several eV between coverages, with how well the hole heals. Of about 1,600 whose remaining atoms another calculation also reached, a fifth were over 10% lower with the rest in its lowest known form. RPBE's removal energies can be far below the others'. In one test each on Si, TiN and HfO₂, relaxing the slabs in RPBE at its own volume raised them by 1, 5 and 19% (up to 0.65 eV), which closed under a fifth of that difference. A second search, twice as hard and from another seed, ended over 0.05 eV a cell above or below the first in 3 of 78 plain overlayers, and in 33 of 76 rebuilt layers. Those 33 differed by a median 3% of the mean reaction energy (0.04 eV), and four by over 10%. On the same structures and one k-point, VASP differed from our DFT code by a mean 0.7% in both 173 reaction energies (0.01 eV) and 100 removal energies (0.03 eV). Lower structures can still have been missed. A rebuilt layer's shift of levels depends on the structure that its search ended in, which all the methods share. In 76 such layers a second search moved it by a mean 22% (0.24 eV) in r²SCAN+rVV10, and by up to 2 eV, with a change of sign. It moved 78 plain overlayers' shifts by a mean 4%, and seven of those by 0.05 to 0.5 eV.", "lowest_structure_in_r²SCAN+rVV10": "Back bonds broken in the cell, besides those of the atoms that were exchanged: 12. Added atoms that lie beneath a neighbour: 0. Atoms other than H, N, O, S and halogens that lie over 1.2 Å from the starting places that they best match: 12 C (up to 2.0 Å) and 12 Si (up to 1.8 Å). With so many moved, another matching of the atoms could give far fewer broken and new bonds. New bonds among the surface's own atoms: 12 C–C.", "reaction_energies_eV (negative is downhill)": [{"reaction": "H(surface) + HF(g) → F(surface) + H₂(g)", "mean_from_the_starting_surface": {"r²SCAN+rVV10": 0.3, "RPBE": 0.5, "rev-vdW-DF2": 0.22, "HSE06": 0.55}, "methods_on_its_sign": "they agree", "mean_from_6_to_9_in_the_cell": {"r²SCAN+rVV10": -0.17, "RPBE": 0.48, "rev-vdW-DF2": -0.17, "HSE06": 0.15}}, {"reaction": "H(surface) + 1/2 F₂(g) → F(surface) + 1/2 H₂(g)", "mean_from_the_starting_surface": {"r²SCAN+rVV10": -2.51, "RPBE": -2.2, "rev-vdW-DF2": -2.49, "HSE06": -2.36}, "methods_on_its_sign": "they agree"}], "taking_off_an_atom": {"about": "The energy to take one atom of the surface into the gas, alone or with ligands from within 5 Å. PET-MAD-S ranked up to 12 unlike atoms that have enough within that reach, mostly with only their own and the nearest others, and DFT relaxed what the easiest of those left behind. That had no further search, so each value is an upper bound on its reaction's energy in this cell. A lone atom was taken from a modified site. Bonds and moves are net changes, since a like atom can drop into the hole. Only these products were tried.", "from_this_surface": [{"leaves_as": "SiF(g)", "its_unpaired_electrons_in_r²SCAN+rVV10": 1, "energy_eV": {"r²SCAN+rVV10": 7.67, "RPBE": 6.3, "rev-vdW-DF2": 7.17, "HSE06": 7.53}, "methods_on_the_sign": "they agree", "bonds_cut": {"C–Si": 3}, "its_ligands": "It had 1 of its 1 ligand already.", "atoms_tried": 2, "largest_move_of_the_rest_Å": 0.24}, {"leaves_as": "SiF₄(g)", "its_unpaired_electrons_in_r²SCAN+rVV10": 0, "energy_eV": {"r²SCAN+rVV10": 8.83, "RPBE": 7.3, "rev-vdW-DF2": 8.5, "HSE06": 8.63}, "methods_on_the_sign": "they agree", "bonds_cut": {"C–Si": 3, "Si–F": 3}, "its_ligands": "It had 1 of its 4 ligands, and took 3 from other atoms.", "atoms_tried": 2, "largest_move_of_the_rest_Å": 0.3, "doubts": ["Some of these results are doubtful; see the notes after them."], "notes_on_the_results": {"doubts": ["In RPBE the program warned of: unconfirmed state.", "In rev-vdW-DF2 the program warned of: unconfirmed state."]}}, {"leaves_as": "CF₄(g)", "its_unpaired_electrons_in_r²SCAN+rVV10": 0, "energy_eV": {"r²SCAN+rVV10": 14.26, "RPBE": 12.0, "rev-vdW-DF2": 13.32, "HSE06": 13.55}, "methods_on_the_sign": "they agree", "bonds_cut": {"C–Si": 3, "C–C": 1, "Si–F": 4}, "net_bonds_gained_by_the_rest": {"Si–Si": 1, "C–Si": 1}, "its_ligands": "It had none of its 4 ligands, and took 4 from other atoms.", "atoms_tried": 1, "largest_move_of_the_rest_Å": 0.81}], "from_the_starting_surface": [{"leaves_as": "Si(g)", "its_unpaired_electrons_in_r²SCAN+rVV10": 2, "energy_eV": {"r²SCAN+rVV10": 12.43, "RPBE": 11.65, "rev-vdW-DF2": 12.36, "HSE06": 12.65}, "methods_on_the_sign": "they agree", "bonds_cut": {"C–Si": 4}, "atoms_tried": 1, "largest_move_of_the_rest_Å": 0.59, "with_the_rest_in_its_lowest_known_form": {"about": "Another calculation reached a lower structure of the remaining atoms, by taking SiH₄ off the surface with added H (4 in the cell). Getting there from this one may take several hops, which weren't calculated.", "energy_eV": {"r²SCAN+rVV10": 11.87, "RPBE": 10.19, "rev-vdW-DF2": 10.94, "HSE06": 11.71}}}]}, "the_modified_layer": {"about": "All in r²SCAN+rVV10, as means over each group. For the surface's own atoms, two numbers are the values before and after the modification. Bonds are judged by distance. A back bond joins two of the starting surface's atoms, other than H and terminal groups, and counts as broken once it's 25% longer or another atom has gone into it. ICOHP (more negative for a stronger covalent bond, and not a bond energy) and the bond order ICOBI come from our DFT code's own, still provisional projection, and compare only between bonds of the same elements. Bader's charges are left out where their basins are in doubt. Löwdin's depend on the projection, and show only trends.", "added_atoms": [{"atoms": "9 F, bonded to 1 Si", "height_over_those_Å": 1.59, "Bader_charge_e": -0.86, "Löwdin_charge_e": -0.45, "F–Si": {"length_Å": 1.588, "ICOHP_eV": -8.98, "ICOBI": 0.68}}], "lowest_and_highest_added_atom_over_the_starting_top_Å": [0.26, 0.26], "mean_distance_to_the_nearest_like_added_atom_Å": {"F": 3.07}, "the_surface's_atoms": [{"atoms": "9 Si, bonded to 1 F of the added atoms", "rise_Å": 0.37, "Bader_charge_e": [2.91, 3.03], "change_of_Löwdin_charge_e": 0.25, "back_bonds_an_atom": {"before": 4.0, "kept": 3.0, "broken": 1.0}, "kept_back_bonds": {"to": "C", "length_Å": [1.873, 1.876], "ICOHP_eV": [-7.27, -7.28], "ICOBI": [0.843, 0.811]}}], "broken_back_bonds_in_the_cell": 12}, "levels_eV": {"about": "The edges are the highest filled and lowest empty levels on the mesh, from the vacuum over the top face. The whole slab's are often states of its untreated back, so the upper half's take only levels with a third or more of their weight above about the starting slab's middle, and can jump by 1 eV or more as a level crosses that share. They are a thin slab's, which may be surface states, and aren't the bulk's ionisation energy or electron affinity.", "edges": {"r²SCAN+rVV10": {"before": {"whole_slab": [-4.09, -1.16], "upper_half": [-4.09, -1.16]}, "after": {"whole_slab": [-6.63, -4.88], "upper_half": [-6.63, -4.88]}}, "HSE06": {"before": {"whole_slab": [-4.46, -0.96], "upper_half": [-4.46, -0.96]}, "after": {"whole_slab": [-7.16, -4.82], "upper_half": [-7.16, -4.82]}}}, "rise_of_the_vacuum_level_over_the_held_atoms'_potential": {"r²SCAN+rVV10": 3.72, "RPBE": 3.61, "rev-vdW-DF2": 3.57, "HSE06": 3.86}}, "other_structures": {"others_that_r²SCAN+rVV10_relaxed_to_within_0.01_to_0.2_eV_a_cell": 2}, "structure": {"about": "Relaxed in r²SCAN+rVV10, in Cartesian Å, and without its 72 deepest atoms.", "cell": [[10.652, 0.0, 0.0], [-5.326, 9.225, 0.0], [0.0, 0.0, 30.0]], "added": ["F -1.78 6.15 13.00", "F 3.55 0.00 13.00", "F 6.21 4.61 13.00", "F 8.88 3.08 13.00", "F 3.55 9.22 13.00", "F 0.89 7.69 13.00", "F 3.55 6.15 13.00", "F 3.55 3.07 13.00", "F 0.89 1.54 13.00"], "others": ["H 6.21 1.54 12.94", "H 0.89 4.61 12.94", "H -4.44 7.69 12.94", "Si 0.89 4.61 11.46", "Si 6.21 1.54 11.46", "Si -4.44 7.69 11.46", "Si -1.78 6.15 11.41", "Si 3.55 0.00 11.41", "Si 0.89 1.54 11.41", "Si 0.89 7.69 11.41", "Si 3.55 3.07 11.41", "Si 3.55 6.15 11.41", "Si 3.55 9.22 11.41", "Si 6.22 4.61 11.41", "Si 8.88 3.08 11.41", "C -0.89 1.54 10.80", "C -0.89 7.69 10.80", "C 4.44 4.61 10.80", "C 7.10 6.15 10.80", "C -3.55 9.22 10.80", "C -0.89 4.61 10.80", "C 1.78 3.07 10.80", "C 1.78 6.15 10.80", "C 1.78 9.22 10.80", "C 4.44 1.54 10.80", "C 4.44 7.69 10.80", "C 7.10 3.07 10.80", "C -0.89 4.61 9.17", "C 1.78 0.00 9.17", "C 1.78 3.07 9.17", "C 1.78 6.15 9.17", "C 4.44 1.54 9.17", "C 4.44 7.69 9.17", "C 1.78 9.22 9.17", "C 7.10 3.08 9.17", "C 7.10 6.15 9.17", "C -0.89 7.69 9.17", "C 4.44 4.61 9.17", "C 9.76 1.54 9.17"]}, "run_times": ["r²SCAN+rVV10 relaxation of the starting surface in our DFT code, with other functionals' single points (120 atoms): 1,054 s on 16 vCPUs (Intel Xeon).", "r²SCAN+rVV10 relaxations of a gas in our DFT code, with other functionals' single points, 7 runs (1 to 5 atoms): 29 to 1,851 s each on 8 vCPUs (AMD EPYC).", "relaxations with the treatment undone, on the learned potential PET-MAD-S (1.6): 92 s on 16 vCPUs (AMD EPYC).", "r²SCAN+rVV10 relaxations of the surfaces that products leave behind, in our DFT code, with other functionals' single points, 2 runs (118 to 119 atoms): 2,658 to 11,337 s each on 16 vCPUs (Intel Xeon).", "HSE06 single points in our DFT code, from r²SCAN+rVV10's states, 2 runs (120 atoms): 54 to 108 s each on one H100.", "basin hopping on the learned potentials PET-MAD-XS and PET-MAD-S (1.6), 2 runs (120 atoms): 2,522 to 3,239 s each on 16 vCPUs (AMD EPYC, Intel Xeon).", "random changes to structures, with no calculation: 9 s on 4 vCPUs (AMD EPYC).", "relaxations with a learned potential, and not DFT, 3 runs (120 atoms): 1 to 27 s each on one shared H100.", "r²SCAN+rVV10 relaxations of a coverage's candidates in our DFT code, with other functionals' single points (120 atoms): 1,137 s on 16 vCPUs (AMD EPYC).", "a look for atoms to remove, on the learned potential PET-MAD-S (1.6): 29 s on 16 vCPUs (AMD EPYC)."]}